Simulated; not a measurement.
{"formula": "ZnMnF4", "space_group": "P2_1/c", "property": "lattice thermal conductivity", "of": {"temperature_K": 600}, "method": {"name": "the phonons' Boltzmann equation with three-phonon, four-phonon and isotope scattering but none by spins, and wave-like tunnelling between branches, on forces from r²SCAN+U", "program": "The DFT code, phono3py 4.13 and FourPhonon 1.3, with our own scripts for the force constants", "known_error": "In our tests near 300 K, some in PBEsol, crystals that were too anharmonic for this method or had imaginary modes came out at 0.3 to 4 times the measured value."}, "notes": ["The crystal is taken as perfectly ordered, and any mixing of its elements on one kind of site, as in a solid solution, would usually lower the conductivity, and greatly if their masses differ widely.", "The forces are those of the antiferromagnetic state that was calculated, at 0 K. Heat that the spins carry is left out, and so is their scattering of phonons. That scattering would lower the lattice's part, above all where the spins are disordered. In our test at 300 K, MnF₂, MnO and MnTe, and NiO and Fe₂O₃ with a U, came out at 0.7 to 1.4 times their measured conductivities, but Cr₂O₃ at 3.4 times.", "An element's sites are numbered in the order in which the structure lists them.", "Wavevectors q are in the reciprocal axes of the conventional cell.", "The remaining notes are on the crystal's structure and ground state.", "In our tests on five chlorides and bromides, the gap in r²SCAN with a U was up to 1.5 eV too narrow. We have tested no fluoride, whose gap may be several eV too narrow.", "r²SCAN+U can choose the wrong magnetic order, or give one to a crystal that really has none."], "caution": "Some of these results are doubtful; see the notes after them.", "values": {"conductivity_W_per_m_K": null}, "structure": {"cell": {"a": 5.746, "b": 4.818, "c": 5.751, "beta": 111.73}, "sites": [["Zn", "2a", 0, 0, 0], ["Mn", "2d", 0.5, 0, 0.5], ["F", "4e", 0.1423, 0.2031, 0.3387], ["F", "4e", 0.3416, 0.6808, 0.6387]], "relaxed_in": "r²SCAN+U (U = 1.7 eV on Mn)", "starting_structure": "a calculated one from the Alexandria database"}, "ground_state": {"method": "r²SCAN+U", "program": "dft", "energy_above_hull_meV_per_atom": 3, "magnetic_order": "antiferromagnetic"}, "notes_on_the_results": {"notes": ["The conductivity isn't settled, since in displacements as large as thermal motion's at 600 K the cubic forces are 31.5% of the harmonic ones, and we trust force constants of the lattice at rest only up to 30%. The fitted force constants give no imaginary phonon.", "Its phonons' widths are on average 8.9% of their frequencies, where we trust this perturbation theory only up to 8%. The solution itself came to 2.84 W/(m K), as a mean over directions. That and the figures below may be far off, and count as no values. In our tests, crystals that were too anharmonic mostly came out at 0.4 to 0.9 times their measured conductivities, but CuI at 4 times. The force constants were fitted to the forces in 58 randomly displaced supercells, with Born charges found by perturbation theory with PBEsol+U, on the crystal as relaxed in that, with a U of 3.9 eV on Mn.", "By direction, the solution came to 2.75 W/(m K) along a, 2.65 along b and 2.84 along c, and its principal values are 2.56, 2.65 and 3.31. The lowest lies 30° from a.", "The heat capacity is 3.24 MJ/(m³ K). In displacements as large as classical thermal motion's, the cubic forces are 31% of the harmonic ones. The strongest bonds set that figure, which says little of a loosely held atom. Over all the modes, most of which carry little heat, the phonons' widths are on average 8.9% of their frequencies. Four-phonon collisions make 22% of the scattering of those that carry the heat.", "Half of the heat is carried by phonons below 75 cm⁻¹, and nine tenths below 212, in a spectrum that reaches 502. Half is carried by free paths of over 4.7 nm, in modes that hold 2.2% of the heat capacity. Half is carried by phonons that are faster than 2.7 km/s, and half by those that live longer than 1.5 ps. These medians follow whichever modes still carry the heat, so more scattering can raise them.", "By frequency, in steps of 50 cm⁻¹ from zero, the shares of the heat are 32, 33, 13, 10, 5 and 2%, with 5% above 300. By branch, counted from the lowest at each wavevector, the first 6 carry 28, 20, 10, 5, 4 and 5%, and the other 30 together 27%.", "These are the 8 modes with the largest shares of the heat on this mesh of 729 wavevectors, each with its number of equivalent wavevectors, its frequency, speed and lifetime, and their joint share: branch 1 at q = (0, 1/9, 1/9), ×4, 24 cm⁻¹, 2.8 km/s, 16 ps, 1.5%; branch 1 at q = (0, 0, 1/9), ×2, 19 cm⁻¹, 2.7 km/s, 33 ps, 1.5%; branch 1 at q = (1/9, 1/9, 0), ×4, 24 cm⁻¹, 2.9 km/s, 14 ps, 1.4%; branch 1 at q = (1/9, 0, 0), ×2, 18 cm⁻¹, 2.6 km/s, 32 ps, 1.4%; branch 3 at q = (0, 0, 1/9), ×2, 42 cm⁻¹, 6.1 km/s, 5.3 ps, 1.2%; branch 2 at q = (1/9, 1/9, 0), ×4, 35 cm⁻¹, 3.4 km/s, 8.3 ps, 1.2%; branch 2 at q = (0, 1/9, 1/9), ×4, 35 cm⁻¹, 3.5 km/s, 8.1 ps, 1.2%; branch 1 at q = (0, 1/9, 0), ×2, 21 cm⁻¹, 2.7 km/s, 20 ps, 1.1%. The modes nearest Γ also stand for the longer waves that the mesh misses, so their shares, and those of the lowest frequencies, depend on the mesh. The four-phonon rates are sampled at random, so the lifetime and share of a mode that is scattered mostly that way can be far off.", "It would be 23% higher without four-phonon scattering, the same with one isotope of each element, and the same by relaxation times. Tunnelling between modes gives 28% of it, or 0.79 W/(m K), which is left out of the shares of the heat above. Our own correction for the longest sound waves, which phono3py's mesh samples poorly, gives 7% of the conductivity. In grains of 100 nm, whose walls scatter every phonon, it is 2.61 W/(m K), or 92% as much. That includes 0.79 W/(m K) of tunnelling, which was calculated again with the walls' scattering added to the modes' widths. Of the heat in those grains, tunnelling aside, half is carried below 84 cm⁻¹ and nine tenths below 225, and the lowest three branches carry 54%. With tunnelling, the conductivity within such a grain is 2.53 W/(m K) along a, 2.43 along b and 2.62 along c. Tunnelling isn't calculated again for the mean values without four-phonon scattering and with one isotope of each element, but is held at 0.79 W/(m K).", "By the fitted force constants, the lowest optical mode at Γ is 55 cm⁻¹, with 100% of its kinetic energy on F (55% on F1 and 45% on F2); and the lowest mode of the waves that double the cell, at q = (1/2, 1/2, 1/2), is 58 cm⁻¹, with 44% of its kinetic energy on Mn, 35% on Zn and 21% on F (12% on F2). A mode can be low because its atoms are heavy, so these shares needn't show which atom is held most loosely.", "At 600 K its phonons are strongly damped. Heat then also shifts their frequencies, which is left out, and can change the value by a third or more.", "A separate calculation of its harmonic spectrum, by frozen waves, found no imaginary mode at its own wavevectors."]}, "run_times": {"this_property": ["Drawing of randomly displaced supercells: 2 s on 4 vCPUs (AMD EPYC).", "r²SCAN+U single point, 62 runs (spin-polarised): from 9 s (72 atoms, 4 k-points) to 55 s (120 atoms, 6 k-points) on 16 vCPUs (AMD EPYC), summing to 30 min.", "PBEsol+U single point (24 atoms, 36 k-points, spin-polarised): 15 s on 4 vCPUs (AMD EPYC).", "PBEsol+U single point (24 atoms, 144 k-points, spin-polarised): 11 s on 16 vCPUs (AMD EPYC).", "PBEsol+U relaxation (24 atoms, 36 k-points, spin-polarised, 5 steps): 10 s on 16 vCPUs (AMD EPYC).", "PBEsol+U single point with band energies, 2 runs (24 atoms, 144 k-points, spin-polarised): 13 s (bands at 20 k-points) and 27 s (bands at 92 k-points) on 16 vCPUs (AMD EPYC).", "PBEsol+U DFPT permittivity and Born charges with their ground state (24 atoms, 36 k-points, further k-points of its own for the field's response, spin-polarised): 38 s on 16 vCPUs (AMD EPYC).", "phono3py and FourPhonon, phonon Boltzmann transport with three-phonon scattering and randomly sampled four-phonon processes, after a fit of force constants to given forces (12 atoms, 729 three-phonon q-points): 7.2 min on 16 vCPUs (Intel Xeon).", "Together these used 10 vCPU-hours."]}}